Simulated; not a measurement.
{"fragment": "Ni(CH3CH(CH2)NC(CH3)NCH(CH3)CH3)(iPr-amd)", "formula": "NiC16H33N4", "abbreviations": {"iPr-amd": "N,N'-diisopropylacetamidinate, C8H17N2"}, "face": "NiSi(010)", "about": "Part of a network of reactions for the thermal atomic layer deposition of NiSi on itself. The slab was cut from the crystal at rev-vdW-DF2's lattice (a = 5.156, b = 3.364, c = 5.600 Å), and is 6.7 Å thick, with its lowest 40% of atoms held and Ni and Si outermost. In rev-vdW-DF2 its surface energy is 16% above that of the lowest face that was tried, (111), at chemical potentials midway between those of the film's equilibria with its two neighbouring solids. In rev-vdW-DF2's tests of this slab with Cl, CO and an adatom, a finer k-mesh than the energies' moved an energy of adsorption by up to 0.01 eV (0.9%), a wider cell (where the site was the same) by 0.05 eV (3.9%), and more held layers by 0.03 eV (2.3%), where the percentages are of those energies' mean size. Large adsorbates in the wide cell also shift the top atoms sideways, by up to 0.5 Å, which those tests don't cover. ", "method": "Plane-wave PAW DFT. rev-vdW-DF2 made the structures and vibrations, from starts that learned potentials proposed, and r²SCAN+rVV10, optB88-vdW and RPBE are single points on those structures. optB88-vdW is close kin to rev-vdW-DF2, so their agreement shows little, and RPBE has no dispersion, so it binds large fragments too weakly. A star marks what is adsorbed. Each fragment is alone in its cell on a clean face, where a film that grows is crowded and rough. Energies are electronic, with no zero-point energy unless they say so. The slab is Ni60Si60, with its lowest 48 atoms held, in a cell of 1.73 nm² by 25 Å, with a dipole correction. Its k-mesh is 2×2 shifted for structures and 3×3 shifted for energies, which are extrapolated from a Gaussian smearing of 0.2 eV. Each energy had a search for lower electronic states. rev-vdW-DF2's also tested for a magnet, and the other methods have spin only where it found one. Free molecules and solids were relaxed in rev-vdW-DF2 too, in cells and meshes of their own, and each method has one cutoff for them and the slab. Atoms count as bonded within 1.22 times the sum of their covalent radii plus 0.1 Å, and hollows of different stacking aren't told apart. Wavenumbers are with the slab held still, so by the reduced mass the stretch of a bond to one of its atoms is too low, by up to about half where that atom is much the lighter.", "search": "The learned potential PET-MAD relaxed 112 starts, which were made by docking it at random sites. It then tried 96 changes to the lowest. Another learned potential relaxed 144 more starts. DFT relaxed 4 of the proposed structures.", "known_errors": ["Against 9 binding energies of H, O and small molecules on Ru, Rh and Ir, derived from measurements, the mean absolute error was 0.33 eV (29% of the mean size) in rev-vdW-DF2, 0.49 (43%) in r²SCAN+rVV10, 0.33 (29%) in optB88-vdW and 0.29 (25%) in RPBE. In rev-vdW-DF2, all of them were too strong. RPBE's error is mostly that of NH₃ and two alkanes, which it binds too weakly or not at all. In rev-vdW-DF2, 7 differences between them of over 0.2 eV (0.61 on average) were 25% off, and 100% had the right sign. So rev-vdW-DF2 missed our pass mark (0.2 eV and 25%, with differences under 50% off and 85% right in sign). Trends between faces are barely tested. No measured case had a halogen, a precursor or a large ligand, or was on Mo or a compound.", "In all 26 whole reactions that were checked against tabulated enthalpies (of metal halides, carbonyls and RuO₄), all four methods put the way from the gaseous precursor to the film too far uphill, by a mean 1.6 to 1.9 eV a molecule (47% to 57% of the mean size). Their spread doesn't show this error, and how it's shared among the steps is unknown.", "A random 75 early fragments were searched again, about three times as hard and from another seed. In rev-vdW-DF2 that found a state over 0.1 eV lower (3% of a mean formation energy) in 6 of them, by at most 0.8 eV. The larger ones among them had had about 50 to 65 starts on PET-MAD, where later ones have 112."], "first_starts_that_became_something_else_on_PET-MAD": {"Ni(iPr-amd)* + CH3CH(CH2)NC(CH3)NCH(CH3)CH3*": 4, "Ni(CH3CH(CH2)NC(CH3)NCH(CH3)CH3)* + iPr-amd*": 3, "Ni(CH3CH(CH3)NC(CH3)N)(iPr-amd)* + CH3CHCH2*": 2, "Ni(CH3CH(CH3)NC(CH3)NC(CH3)CH3)(iPr-amd)*": 1, "others": 2}, "formation_energy_eV": {"reaction": "Ni(solid) + 16 CH4(g) + 4 NH3(g) → Ni(CH3CH(CH2)NC(CH3)NCH(CH3)CH3)(iPr-amd)* + 21.5 H2(g)", "rev-vdW-DF2": 10.25, "r²SCAN+rVV10": 11.59, "optB88-vdW": 9.9, "signs": "agree"}, "in_rev-vdW-DF2": {"bonded": "Ni to 2 Ni and 2 Si; C to 1 Si; N to 1 Si (×2)", "bonds_to_the_slab_Å": {"Ni1–Si(s)": [2.28, 2.36], "Ni1–Ni(s)": [2.52, 2.71], "C2–Si(s)": [1.92], "N11–Si(s)": [1.87], "N33–Si(s)": [1.82]}, "own_bonds_Å": {"C2–C5": 1.53, "C5–C7": 1.53, "C5–N11": 1.49, "N11–C12": 1.37, "C12–C13": 1.51, "Ni1–N17": 1.95, "C12–N17": 1.32, "N17–C18": 1.49, "C18–C20": 1.54, "C18–C24": 1.53, "C28–C32": 1.51, "C32–N33": 1.4, "N33–C34": 1.49, "C34–C36": 1.52, "C34–C40": 1.54, "Ni1–N44": 2.12, "C32–N44": 1.31, "N44–C45": 1.49, "C45–C47": 1.54, "C45–C51": 1.52}, "bader_charge_e": -1.89, "bader_charges_e": {"Ni1": 0.2, "C2": -0.64, "C5": 0.31, "C7": 0.02, "N11": -1.37, "C12": 1.0, "C13": 0.02, "N17": -1.09, "C18": 0.33, "C20": 0.01, "C24": 0.02, "C28": 0.01, "C32": 0.97, "N33": -1.39, "C34": 0.32, "C36": 0.03, "C40": 0.0, "N44": -1.08, "C45": 0.33, "C47": 0.03, "C51": 0.0}, "work_function_eV": {"clean": 5.02, "with_it": 3.52}, "d_band_centre_of_the_bonded_atoms_when_clean_eV": -2.02, "largest_move_of_a_slab_atom_Å": 0.49, "poses_and_their_eV_above_it_on_the_structures_mesh": [["Ni to 2 Ni and 2 Si; C to 1 Si; N to 1 Si (×2)", 0.0], ["Ni to 2 Ni and 2 Si; C to 1 Si; N to 1 Si (×2)", 0.07]], "structure_Å": "Ni1 0.00 0.00 1.21; C2 2.62 4.58 1.80; H3 1.94 4.99 2.56; H4 3.52 5.21 1.81; C5 3.02 3.12 2.07; H6 3.69 2.85 1.22; C7 3.91 2.92 3.30; H8 4.11 1.85 3.45; H9 4.87 3.41 3.10; H10 3.51 3.34 4.22; N11 1.89 2.17 1.91; C12 0.83 2.17 2.78; C13 0.95 2.94 4.07; H14 -0.02 3.12 4.52; H15 1.44 3.90 3.94; H16 1.55 2.35 4.77; N17 -0.22 1.41 2.54; C18 -1.49 1.49 3.32; H19 -2.16 0.83 2.74; C20 -2.17 2.86 3.31; H21 -2.08 3.32 2.31; H22 -3.24 2.73 3.52; H23 -1.77 3.57 4.05; C24 -1.42 0.88 4.73; H25 -2.44 0.87 5.16; H26 -0.78 1.44 5.42; H27 -1.07 -0.16 4.68; C28 -0.59 -3.66 3.59; H29 -1.30 -3.57 4.42; H30 0.40 -3.86 4.01; H31 -0.88 -4.53 2.99; C32 -0.62 -2.44 2.69; N33 -1.73 -2.30 1.86; C34 -3.10 -2.55 2.39; H35 -3.74 -2.18 1.57; C36 -3.44 -1.68 3.60; H37 -3.34 -0.62 3.35; H38 -2.81 -1.91 4.47; H39 -4.49 -1.87 3.89; C40 -3.50 -4.02 2.63; H41 -3.12 -4.68 1.84; H42 -4.61 -4.09 2.61; H43 -3.17 -4.40 3.60; N44 0.36 -1.58 2.58; C45 1.56 -1.79 3.45; H46 1.86 -2.85 3.34; C47 1.26 -1.49 4.92; H48 1.13 -0.41 5.07; H49 2.11 -1.81 5.54; H50 0.36 -1.99 5.30; C51 2.75 -0.95 3.03; H52 3.06 -1.17 2.00; H53 2.54 0.12 3.11; H54 3.61 -1.19 3.68; Ni(s) 0.13 0.67 -1.41; Si(s) -1.67 1.03 0.05; Si(s) 1.84 1.19 0.32; Ni(s) 1.91 -1.15 0.04; Si(s) 1.76 4.81 0.09; Si(s) -1.48 -2.68 0.10"}, "doubts": ["Some of these results are doubtful; see the notes after them."], "notes_on_the_results": {"doubts": ["It moves distant atoms of the slab by up to 0.42 Å, so its energy may include a change of the face itself.", "In DFT 2 of its 4 starts didn't stay whole, and the lowest of those became Ni(iPr-amd)* + CH3CH(CH2)NC(CH3)NCH(CH3)CH3*, so this minimum may be a high and short-lived one, whose energy is no guide to how strongly the face binds it."]}, "run_times": ["a search for a fragment's poses with the learned potential PET-MAD (174 atoms): 2,998 s on 16 vCPUs (Intel Xeon).", "relaxations with a learned potential, and not DFT (174 atoms): 62 s on one shared H100.", "rev-vdW-DF2 relaxation of a slab, 5 runs (120 to 174 atoms): 128 to 1,303 s each on 16 vCPUs (AMD EPYC, Intel Xeon).", "rev-vdW-DF2 single point on a slab, with a search for lower electronic states, 3 runs (120 to 174 atoms): 95 to 748 s each on 16 vCPUs (AMD EPYC, Intel Xeon).", "r²SCAN+rVV10 single point on a slab, with a search for lower electronic states, 2 runs (120 to 174 atoms): 321 to 472 s each on 16 vCPUs (AMD EPYC, Intel Xeon).", "optB88-vdW single point on a slab, with a search for lower electronic states, 2 runs (120 to 174 atoms): 124 to 202 s each on 16 vCPUs (AMD EPYC, Intel Xeon).", "RPBE single point on a slab, with a search for lower electronic states, 2 runs (120 to 174 atoms): 103 to 119 s each on 16 vCPUs (AMD EPYC, Intel Xeon).", "rev-vdW-DF2 force constants of an adsorbate by finite differences in the DFT code, 9 runs (174 atoms): 948 to 2,540 s each on 16 vCPUs (AMD EPYC, Intel Xeon)."]}